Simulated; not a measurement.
{"formula": "La3CuSiS7", "space_group": "P6_3", "property": "band gap under pressure", "method": {"name": "r²SCAN, from cells of slightly less and more volume with the shape and atoms relaxed, at 0 K", "program": "dft", "known_error": "In our tests of r²SCAN on nine mostly stiff crystals without moments, the gap's dE/d ln V was on average 1.0 eV from the measured one and its dE/dP 7 meV per GPa, though a soft crystal's error per GPa can be many times that."}, "notes": ["The remaining notes are on the crystal's structure and ground state.", "r²SCAN puts Cu's and Ag's filled d levels too high, so such a compound's gap is typically 0.6 to 1.1 eV too narrow, and can close."], "caution": "Some of these results are doubtful; see the notes after them.", "values": {"gap_slope_with_pressure_meV_per_GPa": -9.8, "gap_slope_with_log_volume_eV": 0.65, "least_direct_gap_slope_with_log_volume_eV": 0.18, "hydrostatic_bulk_modulus_GPa": 66.3}, "structure": {"cell": {"a": 10.358, "c": 5.851}, "sites": [["La", "6c", 0.1233, 0.3568, 0], ["Cu", "2a", 0, 0, 0.0223], ["Si", "2b", "1/3", "2/3", 0.4138], ["S", "2b", "1/3", "2/3", 0.7732], ["S", "6c", 0.0843, 0.2466, 0.5135], ["S", "6c", 0.1161, 0.5899, 0.2752]], "relaxed_in": "r²SCAN", "starting_structure": "a calculated one from the Materials Project"}, "ground_state": {"method": "r²SCAN", "program": "dft", "energy_above_hull_meV_per_atom": 0, "band_gap_eV": 2.03, "magnetic_order": "none"}, "notes_on_the_results": {"notes": ["With 2% less and more volume (steps of 0.02 in ln V), and the shape and atoms relaxed, the pressure changes by +1.39 and −1.27 GPa, which is a bulk modulus of 66.3 GPa. Each 1% of volume changes a by 0.32% and c by 0.36%.", "The r²SCAN gap changes by −14 meV when squeezed and by +12 meV when stretched, so dE/d ln V is 0.65 eV and dE/dP is −9.8 meV per GPa.", "The least direct gap changes by −4 meV when squeezed and by +3 meV when stretched, so its dE/d ln V is 0.18 eV and its dE/dP is −2.7 meV per GPa.", "A slope of under 1 eV in the volume is within the method's error, so even its sign is unsure."]}, "run_times": {"this_property": ["r²SCAN relaxation in a fixed cell, 7 runs (24 atoms, 112 k-points): from 28 s (3 steps) to 48 s (5 steps) on 16 vCPUs (AMD EPYC), summing to 4.4 min.", "r²SCAN single point with band energies, 3 runs (24 atoms, 36 k-points, bands at 36 k-points): 27 to 30 s each on 16 vCPUs (AMD EPYC), summing to 84 s.", "Together these used 93 vCPU-minutes."]}}